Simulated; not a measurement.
{"formula": "YScIr4", "space_group": "F-43m", "property": "Bader charges", "method": {"name": "r²SCAN, with Bader's analysis of the density", "program": "our DFT code", "known_error": "In our tests on over 100 crystals, our DFT code's and VASP's mean charges of an element differed by 0.01 e in the median, and by about 0.3 e at most, in perchlorates, where our DFT code's match a calculation with all the electrons."}, "notes": ["A Bader charge is not an oxidation state: in a salt it's usually smaller, and in an alloy it also counts how the atoms share the space.", "Our own script averages the atoms' charges, and gives any maximum of the density on a bond between two like atoms of a non-metal or metalloid to those atoms.", "Electrons between the atoms, as in an electride, count as an atom's unless the density has a maximum there.", "The values leave out spin–orbit coupling."], "structure": {"cell": {"a": 7.452}, "sites": [["Y", "4a", 0, 0, 0], ["Sc", "4c", 0.25, 0.25, 0.25], ["Ir", "16e", 0.6247, 0.6247, 0.6247]], "relaxed_in": "r²SCAN", "starting_structure": "a calculated one from the Alexandria database"}, "values": {"mean_charges_e": {"Y": 1.74, "Sc": 1.66, "Ir": -0.85}, "mean_basin_volumes_Å3": {"Y": 13.7, "Sc": 10.9, "Ir": 19.7}}, "ground_state": {"method": "r²SCAN", "program": "our DFT code", "energy_above_hull_meV_per_atom": 27, "magnetic_order": "none"}, "notes_on_the_results": {"notes": ["The remaining notes are on the crystal's structure and ground state.", "Spin–orbit coupling takes the ground state's density of states at the Fermi level from 0.59 to 0.73 per eV per atom."]}, "run_times": {"this_property": ["Our DFT code, r²SCAN single point with Bader charges (6 atoms, 1,024 k-points): 10 s on 4 vCPUs (AMD EPYC)."]}}